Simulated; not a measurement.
{"formula": "PdGaSn3", "space_group": "C2/m", "property": "optical response and colour of a metal", "method": {"name": "r²SCAN", "program": "dft", "known_error": "In our tests on 21 metals, its reflectance near 633 nm missed the measured one by 4 percentage points in the median, but by 19 to 28 in copper, TiN and AuAl₂, and in an earlier test by 38 in VN."}, "notes": ["The spectrum is that of independent particles, without local fields or spin–orbit coupling. The free electrons' damping isn't calculated, but taken as 0.1 eV. The transitions between bands are smeared by 0.1 eV, and their lifetimes, which would smooth peaks and dips, are left out.", "A reflectance is a flat surface's at normal incidence, and the colour is that of its mirror reflection in daylight. They and ε are means over polarisations. The film is free-standing and has that mean ε, and the sunlight is AM1.5G. The sphere is far smaller than the wavelength, and a value for a range is a mean over photon energy.", "The lowest plasmon is taken as the first energy at which ε₁ rises through zero with an ε₂ under 2, or under 5 if that zero is sharp. The strongest peak of energy loss can lie far higher. Over 8 eV ε₁ often grazes zero, so the plasmon can be many eV wide, and another zero could have counted. Its energy hasn't been tested against measurement.", "The remaining notes are on the crystal's structure and ground state.", "r²SCAN puts grey tin, the reference for Sn, about 0.1 eV per atom too far below white tin, the metal (against the real difference in Mehl et al., arXiv:2010.07168). So a metal's formation energy can be about 0.1 eV too high for each Sn atom, as our fit to measured intermetallics also finds, with a wide scatter. That changes its energy above the hull only where elemental Sn is a competing phase."], "values": {"unscreened_plasma_energy_of_free_electrons_eV": 4.52, "least_unscreened_plasma_energy_over_polarisations_eV": 3.66, "polarisation_of_plasmon_and_onset": "in the direction in which the crystal conducts best", "lowest_plasmon_eV": 13.66, "interband_onset_eV": null, "reflectance_percent": {"450 nm": 73, "550 nm": 74, "633 nm": 73, "650 nm": 73}, "permittivity_at_633_nm": {"ε1": -18, "ε2": 34}, "interband_ε2": {"0.5 eV": 130, "0.75 eV": 90, "1 eV": 67, "1.25 eV": 55, "1.5 eV": 46, "2 eV": 32, "3 eV": 14, "5 eV": 4.7}, "plasmonic_quality_−ε1/ε2_at_633_nm": 0.55, "colour_CIELAB": {"L*": 89, "a*": 0, "b*": 1, "C*": 1}, "sunlight_absorbed_by_an_opaque_piece_percent": 26, "daylight_through_a_10_nm_film_percent": 13, "width_of_hyperbolic_range_eV": 0.0, "absorption_of_a_small_sphere_in_water_um2_per_um3": {"400 to 700 nm": 8.6, "700 to 1350 nm": 2.5}, "mean_interband_ε2_from_800_to_2500_nm": 73}, "structure": {"cell": {"a": 10.38, "b": 8.651, "c": 6.477, "beta": 127.15}, "sites": [["Pd", "4i", 0.2449, 0, 0.1186], ["Ga", "4i", 0.0546, 0, 0.2524], ["Sn", "4i", 0.4279, 0, 0.6702], ["Sn", "8j", 0.1972, 0.1947, 0.7242]], "relaxed_in": "r²SCAN", "starting_structure": "a calculated one from the Alexandria database"}, "ground_state": {"method": "r²SCAN", "program": "dft", "energy_above_hull_meV_per_atom": 158, "magnetic_order": "none"}, "notes_on_the_results": {"notes": ["The free electrons' plasma energy is 4.52 eV (5.5 at 9° from a, 4.3 along b and 3.7 nearly perpendicular to the ab plane). The plasmon is given for light polarised in the direction in which the crystal conducts best. With the transitions between bands, the lowest plasmon lies at 13.66 eV, where that polarisation's ε₁ rises through zero and ε₂, with the free electrons' part, is 0.52.", "For light polarised in the direction in which the crystal conducts best, the ε₂ of the transitions between bands is already over 1 at 0.3 eV, the lowest energy that is looked at, so no onset is given. A clear window, in which it stays under 1 just above the plasmon, is looked for only where the plasmon lies under 5 eV.", "At 633 nm, by axis, ε is −29 + 27i along a, −20 + 35i along b and −6.4 + 40i perpendicular to the ab plane. Depending on the polarisation, the reflectance runs from 67 to 80%, a contrast of 13 points.", "The absorption of a small sphere of it in water has no strong, clear peak between 0.5 and 5 eV, but rises to 93 μm² per μm³ by 5 eV. The sphere's plasmon needs ε₁ near −3.5 and a small ε₂.", "From 1.27 eV to 1.54 eV, ε₁ is negative for one polarisation and positive for another. But to count as hyperbolic it has to be larger in size than ε₂ in both, and no such range is 0.05 eV wide. Within that stretch it comes nearest at 1.40 eV, where ε is −40 + 52i at 4° from a and 3.2 + 44i nearly perpendicular to the ab plane."]}, "run_times": {"this_property": ["r²SCAN single point with independent-particle optics (10 atoms, 288 k-points, 144-point k-mesh for the optics, 150 bands, k·p interpolation between the k-points): 46 s on 16 vCPUs (AMD EPYC)."]}}